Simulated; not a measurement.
{"formula": "Sr2PdUO6", "space_group": "C2/m", "property": "effective masses", "method": {"name": "r²SCAN without spin–orbit coupling or phonons, as the bare bands' conductivity masses, averaged over each edge's carriers at 300 K", "program": "The DFT code and BoltzTraP2 26.3.1", "known_error": "We have no test on f bands, whose masses depend strongly on the functional."}, "notes": ["A carrier's mass is the harmonic mean over directions.", "The distance to the next band is the least at one k-point, among the states within 0.1 eV of the edge.", "Values are capped at 50 mₑ. A heavier mass is only rough, and the interpolation's noise can make it far too light.", "In reality an actinide's 5f bands are much changed by spin–orbit coupling and by correlation, which are left out, so the figures for any edge that is made of them are only a rough guide.", "Coordinates of k are in the reciprocal axes of the conventional cell.", "The remaining notes are on the crystal's structure and ground state.", "Where empty 5f levels set the gap, that in r²SCAN can be far narrower than a hybrid functional's, and we haven't tested it against measurement.", "With spin–orbit coupling a gap in r²SCAN is usually too narrow, so it needn't be nearer the real one than the gap without."], "caution": "Some of these results are doubtful; see the notes after them.", "structure": {"cell": {"a": 11.177, "b": 5.647, "c": 5.281, "beta": 114.21}, "sites": [["Sr", "4i", 0.2375, 0, 0.707], ["Pd", "2a", 0, 0, 0], ["U", "2d", 0, 0.5, 0.5], ["O", "4i", 0.3183, 0, 0.2107], ["O", "8j", 0.0751, 0.242, 0.3059]], "relaxed_in": "r²SCAN", "starting_structure": "a calculated one from the Alexandria database"}, "values": {"electron_mass_mₑ": 2.4, "electron_masses_by_direction_mₑ": {"along b": 1.6, "along c": 1.7, "normal to the bc plane": "over 50"}, "electron_density_of_states_mass_mₑ": 4.7, "effective_density_of_conduction_states_at_300_K_per_cm3": 2.5e+20, "conduction_bottom_at": "zone-boundary point k = (0, 0, 0.5)", "distance_to_the_next_conduction_band_eV": 0.03, "hole_mass_mₑ": 2.7, "hole_masses_by_direction_mₑ": {"at 6° from c": 1.5, "along b": 2.9, "at 6° from the normal to the bc plane": 8.1}, "hole_density_of_states_mass_mₑ": 3.9, "effective_density_of_valence_states_at_300_K_per_cm3": 1.9e+20, "valence_top_at": "zone-boundary point k = (1, 0, −0.5)", "distance_to_the_next_valence_band_eV": 0.11}, "ground_state": {"method": "r²SCAN", "program": "dft", "energy_above_hull_meV_per_atom": 68, "magnetic_order": "none"}, "notes_on_the_results": {"notes": ["Electrons, whose edge lies at the zone-boundary point k = (0, 0, 0.5): 1.56 mₑ along b, 1.68 along c and 270 normal to the bc plane, with a harmonic mean of 2.42. Their density-of-states mass, with all bands and valleys, is 4.66 mₑ. At the edge's own wavevector, the next band lies 0.12 eV higher. Among the states within 0.1 eV of the edge, that vertical distance falls to about 0.03 eV.", "The gap of these bands, 1.33 eV, is well under HSE06's with spin–orbit coupling, 2.77, so their edges may be other states than the real ones, or have other shapes."]}, "run_times": {"this_property": ["r²SCAN single point with band energies (10 atoms, 60 k-points, bands at 112 k-points): 16 s on 4 vCPUs (AMD EPYC).", "r²SCAN single point with band energies, 4 runs (10 atoms, 60 k-points): from 8 s (bands at 320 k-points) to 11 s (bands at 292 k-points) on 16 vCPUs, summing to 38 s.", "BoltzTraP2, band interpolation and Boltzmann transport (10 atoms, 5 bands, 630 irreducible k-points): 11 s on 4 vCPUs (AMD EPYC).", "Together these used 12 vCPU-minutes."]}}